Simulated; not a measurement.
{"formula": "SnSe", "space_group": "Pnma", "property": "the band gap in the modified Becke–Johnson potential, a semilocal stand-in for a hybrid", "method": {"name": "the mBJ potential, starting from the crystal as relaxed in r²SCAN+rVV10", "program": "VASP 6.6.1", "run_in": "mBJ", "in_general": "Tran and Blaha's potential (2009) is made for gaps. It is self-consistent on the ground state's structure and magnetic order, without spin–orbit coupling. In our tests against measured gaps, it erred by 0.2 eV without bias for 29 common s–p semiconductors, where r²SCAN was 0.55 too low. mBJ averaged 0.7 too low for wide-gap insulators, 0.4 for empty d shells and 1.3 for copper(I). Open d shells can be far off. VASP gives the potential and its levels, and our own scripts find the band edges.", "caveats": ["The authors of mBJ fitted its two parameters to the measured band gaps of 23 solids, and this crystal may have been among them."]}, "structure": {"cell": {"a": 11.528, "b": 4.121, "c": 4.576}, "sites": [["Sn", "4c", 0.1179, 0.25, 0.1161], ["Se", "4c", 0.3536, 0.25, 0.0145]], "relaxed_in": "r²SCAN+rVV10", "starting_structure": "a calculated one from the Materials Project"}, "values": {"band_gap_in_mBJ_in_eV": 0.97, "excess_of_the_least_direct_gap_over_the_band_gap_in_mBJ_in_eV": 0.21}, "notes_on_the_results": {"notes": ["Band gap in mBJ, by VASP, on the structure that r²SCAN+rVV10 gave: 0.97 eV, indirect, from a point near k = (0, 0, 0.33) to a point near k = (0, 0.33, 0). The least direct gap is 1.18 eV, at a point near k = (0, 0.32, 0). Here k is in the reciprocal axes of the conventional cell.", "The potential's strength c, which follows from the cell's mean of |∇ρ|/ρ, is 1.21. Becke and Johnson's own potential has c = 1.", "Band gap in r²SCAN+rVV10 itself, by our DFT code in the ground state: 0.87 eV, indirect, from a point near k = (0, 0, 0.33) to a point near k = (0, 0.32, 0)."]}, "run_times": {"this_calculation": ["VASP, mBJ ground state and band-edge search (8 atoms, 48 k-points): 1.8 min on 16 vCPUs (AMD EPYC)."]}}